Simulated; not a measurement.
{"formula": "Ir5Ga4Al", "space_group": "P4/mmm", "property": "electric field gradients and quadrupole couplings", "method": {"name": "r²SCAN", "program": "dft", "known_error": "These runs use's own PAW data, which differ from the ground state's."}, "notes": ["The gradients are for atoms at rest. Vzz is the tensor's principal value of largest size. A coupling is the size of eQVzz/h, for the isotope's tabulated quadrupole moment Q (Stone, IAEA, INDC(NDS)-0833, 2021). A site's number counts its element's sites in the structure's order.", "Spin–orbit coupling is left out, which can move the gradients at and beside Ir. In our tests it moved some heavy elements' by next to nothing, and Bi's in Bi₂Se₃ by over half."], "caution": "Some of these results are doubtful; see the notes after them.", "values": {"sites": {"Ir1": {"Vzz_1e21_V_per_m2": 6.74, "asymmetry": 0.0, "Vzz_axis": "along c", "isotope": "191Ir", "quadrupole_coupling_size_MHz": 133, "highest_NQR_line_MHz": 66.5}, "Ir2": {"Vzz_1e21_V_per_m2": 5.61, "asymmetry": 0.0, "Vzz_axis": "along c", "isotope": "191Ir", "quadrupole_coupling_size_MHz": 111, "highest_NQR_line_MHz": 55.4}, "Ir3": {"Vzz_1e21_V_per_m2": 4.91, "asymmetry": 0.0, "Vzz_axis": "along c", "isotope": "191Ir", "quadrupole_coupling_size_MHz": 97.0, "highest_NQR_line_MHz": 48.5}, "Ga1": {"Vzz_1e21_V_per_m2": -1.03, "asymmetry": 0.0, "isotope": "69Ga", "quadrupole_coupling_size_MHz": 4.26, "highest_NQR_line_MHz": 2.13}, "Ga2": {"Vzz_1e21_V_per_m2": -0.82, "asymmetry": 0.0, "isotope": "69Ga", "quadrupole_coupling_size_MHz": 3.38, "highest_NQR_line_MHz": 1.69}, "Al": {"Vzz_1e21_V_per_m2": 0.13, "asymmetry": 0.0, "isotope": "27Al", "quadrupole_coupling_size_MHz": 0.446, "highest_NQR_line_MHz": 0.134}}}, "structure": {"cell": {"a": 2.981, "c": 15.495}, "sites": [["Ir", "1a", 0, 0, 0], ["Ir", "2g", 0, 0, 0.2035], ["Ir", "2g", 0, 0, 0.4029], ["Ga", "2h", 0.5, 0.5, 0.1008], ["Ga", "2h", 0.5, 0.5, 0.302], ["Al", "1d", 0.5, 0.5, 0.5]], "relaxed_in": "r²SCAN", "starting_structure": "a calculated one from the Alexandria database"}, "ground_state": {"method": "r²SCAN", "program": "dft", "energy_above_hull_meV_per_atom": 12, "magnetic_order": "none"}, "notes_on_the_results": {"notes": ["By Löwdin's projections in the DFT code, Ir1's d orbitals hold 8.15 electrons, and dxy + dx²−y² − (dxz + dyz)/2 − dz² is −0.05, with z along the axis of Vzz; Ir2's d orbitals hold 8.15 electrons, and dxy + dx²−y² − (dxz + dyz)/2 − dz² is −0.04, with z along the axis of Vzz; Ir3's d orbitals hold 8.18 electrons, and dxy + dx²−y² − (dxz + dyz)/2 − dz² is −0.02, with z along the axis of Vzz. These counts move charge from anions to cations, so they compare only between sites with like neighbours, and to about 0.03 electron. A positive imbalance makes Vzz more positive, but uneven p orbitals, which aren't counted, often outweigh it.", "The gradient at Ir1, Ir2 and Ir3 is less sure than the known error says.", "At Ga1, Ga2 and Al, a coarser mesh of k-points may change the gradient by up to a quarter, or by 0.04 × 10²¹ V/m² where it is small."]}, "run_times": {"this_property": ["r²SCAN single point with electric field gradients (10 atoms, 2,888 k-points): 81 s on 4 vCPUs (Intel Xeon).", "r²SCAN single point with electric field gradients on a coarser k-mesh as a check (10 atoms, 1,350 k-points): 33 s on 4 vCPUs (Intel Xeon).", "r²SCAN single point (10 atoms, 676 k-points): 18 s on 4 vCPUs (AMD EPYC).", "Together these used 8.8 vCPU-minutes."]}}